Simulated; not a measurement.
{"reaction": "[SeO₂(OH)₂] + 2 e⁻ ⇌ [SeO₃]²⁻ + H₂O", "what": "Reduction of Se(VI) with only water's ligands, at a net charge of 0, to Se(IV), with no proton", "about": "An equilibrium in water at 25 °C and infinite dilution, of the sort that decides what wet etches, cleans and polishes dissolve and keep in solution. A complex here has one central atom, and is given in its lowest form found, with whatever number of bound waters that has. Ions and ligands are crossed to fill series, so many of these species would really precipitate, polymerise or react further, or form too slowly to be seen, and none of that is considered.", "series": ["Reduction of M(VI) with only water's ligands, at a net charge of 0, to M(IV), with no proton", "Reduction of Se(VI) with only water's ligands, at a net charge of q, to Se(IV), with no proton"], "method": {"solvent": "There are two models of the water, both inside a continuum. The fuller one gives each solute 12 explicit outer waters, beyond any that are bound to its centre. The other has no outer waters. The continuum has no hydrogen bonds, and hydrates small or highly charged ions too weakly, so without outer waters a reaction that neutralises charge is often too favourable by many powers of ten.", "structures": "The learned potential OrbMol-v2, with a cheap continuum and corrections from DFT, searched the number of bound waters, the donors, the protons' places, the shape and the conformation. The lowest forms were then relaxed in B3LYP-D4 by PySCF, in C-PCM water with SMD's radii, with def2-SVP on H to F, def2-TZVP on heavier atoms (less the main groups' f functions), and diffuse functions on N, chalcogens and halogens. They were ranked by their free energy in ωB97M-V, the main method, less 8 kJ/mol for each bound water, which is our estimate of its gain from outer waters. The lowest was given outer waters, as were any close second and any likely form with one or two more bound waters, which may last only among outer ones. The lowest of those was then taken, by that method and the potential's vibrations, or by DFT's own where those were in doubt. It's used in every method. The model with no outer waters uses the form from which that cluster was begun, which needn't be its own lowest. Except under its clusters, a species is described below as it is with no outer waters.", "outer_waters": "The learned potential searched about 250 arrangements of the outer waters on that form, and B3LYP-D4 relaxed the whole of the likeliest cluster in which the solute keeps its protons and ligands. Its vibrations are from one-sided differences of DFT's forces, less the potential's estimate of their anharmonic error. A solute X has the chemical potential of X(H₂O)₁₂, less that of (H₂O)₁₂ at a twelfth of the liquid's concentration. One minimum so stands for the liquid's many arrangements. Bound waters may come off as it relaxes, which leaves more than 12 outer ones, and those further ones are subtracted at water's own chemical potential. The solute's conformation isn't searched again among the waters, so it may keep an inner hydrogen bond that they would really open. A free ligand, or an ion with only water's ligands, usually has the mean of two or three independent searches. Any CCSD(T) value with outer waters is ωB97M-V's, plus what CCSD(T) changes in the reaction without them, in which each proton is for this counted as H₃O⁺ less H₂O. There is none if a species has another form among the waters.", "free_energies": "All methods share the terms for nuclear motion: a rigid rotor with B3LYP-D4's unscaled harmonic vibrations, from differences of its forces, with Grimme's free-rotor entropy for modes under about 100 cm⁻¹. Small imaginary wavenumbers, which waters' nearly free turns often give, count as real. The terms include the spin's multiplicity and the symmetry number, which for a complex and its clusters is that of its donors on the nearest ideal polyhedron, halved if it's chiral and its ligand isn't. A linear complex has the whole molecule's, if that is larger. Other forms, conformers and orbital degeneracy aren't counted. Solutes are at 1 mol/L, and water is the pure liquid.", "energies": "Final energies are single points by PySCF, in the def2-TZVPD basis with density fitting, in SMD's continuum of water at 25 °C, with SMD18's radii for Br and I and at least 2 Å for each metal. Elements past Kr have def2's scalar-relativistic core potentials, and there is no other relativity, no spin–orbit coupling and no counterpoise correction. The second continuum is C-PCM, with 1.2 times the van der Waals radii (1.32 Å for H, and at least 2.4 Å for metals) and no surface tensions. The values in a vacuum are on the same structures. There most ions with two or more negative charges don't bind their last electrons, which only the basis holds in. CCSD(T) is a composite estimate of its basis limit in a vacuum, with ωB97M-V's solvation energy added: Hartree–Fock in quadruple zeta, MP2's correlation extrapolated from triple and quadruple zeta (both by PySCF), and Psi4's DLPNO-CCSD(T) less its local MP2 in triple zeta, with its normal cut-offs, but for a tight one on pairs and looser ones on triples. The bases are jun-cc-pV(n+d)Z for H, B to F and Al to Cl, cc-pwCVnZ for the d block, and aug-cc-pwCVnZ less its highest diffuse shell for the heavier p block, with core potentials from Cu on. The d block's outer cores and the heavier p block's d shells are correlated, and other cores are frozen. On 14 small reactions of ours, the local approximation was 0.014 eV (0.6% of their mean size) from canonical CCSD(T) on average, and at most 0.04 eV (3%), and bound every complex a little too weakly.", "water": "With outer waters, a water molecule's chemical potential is the step from (H₂O)₁₂ to (H₂O)₁₃, by the means of about 16 searches of each. Without them, it's that of one molecule in the continuum, at 55.34 mol/L.", "protons": "With outer waters, the proton's chemical potential is calculated, as the step from (H₂O)₁₂ to H⁺(H₂O)₁₂. Without them it isn't calculated: its hydration free energy is −1112.5 kJ/mol, which Tissandier and colleagues derived from measurements (as given by Kelly, Cramer and Truhlar, J. Phys. Chem. B 111, 408).", "electrons": "The electron is at the standard hydrogen electrode, with H₂ gas at 1 bar calculated in the same method.", "properties": "Charges, spins and Wiberg's bond orders are of ωB97M-V's orbitals in SMD, in intrinsic atomic orbitals that are built on the free atoms' Hartree–Fock orbitals. The frontier levels are that calculation's too, where the lowest empty one is often a diffuse state, and the dipole is about the centre of mass.", "tests": "Of 464 species that were searched again with twice the starts, 13 came out over 14 kJ/mol lower with outer waters, which is 2.5 powers of ten in a constant, and 13 as much higher. The largest fall was 25 kJ/mol. Of 925 searches of outer waters on ions that had several, 1 ended over 25 kJ/mol above their middle one, or the lower of two. Such a stray is left out, but wouldn't be noticed in a complex with a ligand, which nearly always has only one. In 189 reactions with no outer waters, ωB97M-V/def2-QZVPPD was 2.9 kJ/mol from the main method on average (4.2% of their free energies' mean size). In 189 reactions with no outer waters, ωB97M-V by Psi4 was 0.9 kJ/mol from the main method on average (1.3% of their free energies' mean size).", "runs": "The runs below include those on rival forms, whose warnings needn't apply to the forms that are used."}, "doubts": ["Some of these results are doubtful; see the notes after them."], "results": [{"model": "with 12 outer waters", "equation": "[SeO₂(OH)₂] + 2 e⁻ ⇌ [SeO₃]²⁻ + H₂O", "known_error": "Against 76 potentials that were measured, or follow from measured constants, ωB97M-V's values with 12 outer waters were 0.20 V off on average (34% of their mean size), with a mean error of +0.12. The other methods' average misses were: PBE0-D3(BJ) 0.19, r²SCAN-D4 0.31, CCSD(T) 0.08 (on 12). Between like-charged cases that differ only in the ion or the ligand, the 104 changes were off by 35% of their measured mean size, and 96% of the 83 of 0.2 V or more had the right sign. Within one oxidation state, the 46 changes were off by 14% of their measured mean size, and 100% of the 35 of 0.2 V or more had the right sign. The check of ωB97M-V, whose marks were 0.3 V, 50% and 85%, was passed. For the 2 with this case's charges, the mean error was −0.18. For the 2 with this ion, the mean error was −0.12. For the 47 with only water's ligands, the mean error was +0.14, with a standard deviation of 0.27.", "scatter": "Independent searches of one solute's outer waters scatter by about 6 kJ/mol, which here is a standard deviation of about 0.03 in the value.", "standard potential against the hydrogen electrode, in V": {"ωB97M-V": 0.73, "PBE0-D3(BJ)": 0.74, "r²SCAN-D4": 0.7, "CCSD(T)": 0.79}, "agreement": "The 4 methods agree in sign, and span 0.09, or 12% of ωB97M-V's value. They share the structures and the model of the water, whose errors aren't in that spread."}, {"model": "with no outer waters", "equation": "[SeO₂(OH)₂] + 2 e⁻ ⇌ [SeO₃]²⁻ + H₂O", "known_error": "Against 76 potentials that were measured, or follow from measured constants, ωB97M-V's values with no outer waters were 0.47 V off on average (83% of their mean size), with a mean error of +0.43. The other methods' average misses were: PBE0-D3(BJ) 0.36, r²SCAN-D4 0.27, LC-ωPBE-D3(BJ) 0.44, CCSD(T) 0.29 (on 12). Between like-charged cases that differ only in the ion or the ligand, the 104 changes were off by 29% of their measured mean size, and 99% of the 83 of 0.2 V or more had the right sign. Within one oxidation state, the 46 changes were off by 18% of their measured mean size, and 100% of the 35 of 0.2 V or more had the right sign. The check of ωB97M-V, whose marks were 0.3 V, 50% and 85%, was missed. For the 2 with this case's charges, the mean error was −0.12. For the 2 with this ion, the mean error was −0.16. For the 47 with only water's ligands, the mean error was +0.43, with a standard deviation of 0.37.", "standard potential against the hydrogen electrode, in V": {"ωB97M-V": 0.7, "PBE0-D3(BJ)": 0.52, "r²SCAN-D4": 0.5, "LC-ωPBE-D3(BJ)": 0.52, "CCSD(T)": 0.66}, "agreement": "The 5 methods agree in sign, and span 0.20, or 29% of ωB97M-V's value. They share the structures and the model of the water, whose errors aren't in that spread.", "in_another_continuum": {"ωB97M-V in C-PCM": 0.53}}], "free_energy's_parts_kJ_per_mol, with H₂ as the reductant": {"ωB97M-V energy in a vacuum": 3111.3, "ωB97M-V SMD solvation": -953.4, "the protons' cited hydration": -2225.1, "B3LYP-D4 nuclear motion, with spin and symmetry": -68.5, "total with no outer waters": -135.6, "ωB97M-V change to the model with outer waters": -5.6, "total with 12 outer waters": -141.3}, "species": [{"species": "[SeO₂(OH)₂]", "spin": "singlet", "coordination_number": 4, "shape": "tetrahedral", "bonds_to_the_centre": [{"donor": "O", "B3LYP-D4_lengths_Å": [1.606, 1.613], "ωB97M-V_bond_orders": [1.18, 1.17]}, {"donor": "OH", "B3LYP-D4_lengths_Å": [1.748, 1.75], "ωB97M-V_bond_orders": [0.74, 0.73]}], "ωB97M-V_charges_e": {"Se": 2.54, "OH, on average": -0.33, "O, on average": -0.94}, "most_positive_proton": {"on": "O", "ωB97M-V_charge_e": 0.449, "B3LYP-D4_bond_length_Å": 0.981}, "ωB97M-V_levels_eV": {"highest filled": -11.801, "lowest empty": 0.148}, "ωB97M-V_dipole_D": 6.84, "ωB97M-V_SMD_solvation_energy_kJ_per_mol": -98.6, "CCSD_T1_diagnostic": 0.0173, "B3LYP-D4_zero_point_energy_kJ_per_mol": 88.1, "symmetry_number": 2, "searched": {"relaxations by the learned potential": 264, "constitutions ranked by DFT": 7, "forms that DFT began to relax": 4}, "B3LYP-D4_harmonic_wavenumbers_cm⁻¹": "201 233 276 301 318 325 332 653 660 904 960 1113 1143 3649 3656", "B3LYP-D4_atoms_Å": "Se 0.000 0.000 0.000; O -0.452 1.481 0.812; O -0.111 -1.205 1.264; O 1.575 0.146 -0.277; O -1.054 -0.328 -1.176; H -1.429 1.529 0.882; H -1.048 -1.459 1.403", "its_clusters_with_outer_waters": [{"hydrogen_bonds_given_to_the_outer_waters": 2, "hydrogen_bonds_taken_from_them": 3, "ωB97M-V_charge_on_them_e": 0.28, "B3LYP-D4_bonds_to_the_centre_Å": {"O": [1.622, 1.628], "OH": [1.707, 1.715]}, "ωB97M-V_chemical_potential_less_that_with_no_outer_waters_kJ_per_mol": -17.7}], "the_first_cluster's_B3LYP-D4_atoms_Å": "Se 0.000 0.000 0.000; O -1.519 0.705 -0.336; O -0.245 -0.997 1.374; O 0.999 1.194 0.456; O 0.500 -0.903 -1.258; H -2.317 -0.039 -0.470; H -0.988 -1.787 1.188; O 1.931 -3.928 -0.334; H 2.226 -3.457 0.487; H 2.525 -4.689 -0.415; O -0.964 -2.787 -2.732; H -0.496 -2.066 -2.259; H -0.967 -3.516 -2.075; O -5.838 -1.810 2.747; H -5.016 -2.337 2.912; H -5.991 -1.317 3.568; O -3.586 -3.337 3.103; H -2.961 -3.148 2.366; H -3.098 -3.111 3.910; O -3.434 -1.768 -3.115; H -2.546 -2.212 -3.042; H -4.068 -2.483 -3.278; O -5.589 -0.203 0.565; H -5.682 -0.749 1.389; H -5.544 0.716 0.871; O -1.952 -2.712 0.945; H -2.550 -2.207 0.336; H -1.535 -3.443 0.405; O -0.684 -4.514 -0.550; H 0.294 -4.371 -0.421; H -0.840 -5.464 -0.443; O 2.901 0.050 2.295; H 2.242 0.042 3.024; H 2.404 0.475 1.567; O -3.320 -0.956 -0.585; H -4.187 -0.649 -0.187; H -3.475 -1.229 -1.535; O 2.792 -2.691 1.941; H 2.843 -1.704 2.006; H 2.232 -2.955 2.686; O 0.624 -0.134 3.938; H 0.204 -0.458 3.116; H 0.620 -0.896 4.537"}, {"species": "[SeO₃]²⁻", "spin": "singlet", "coordination_number": 3, "shape": "trigonal pyramidal", "bonds_to_the_centre": [{"donor": "O", "B3LYP-D4_lengths_Å": [1.715, 1.715, 1.715], "ωB97M-V_bond_orders": [0.95, 0.95, 0.95]}], "ωB97M-V_charges_e": {"Se": 1.62, "O, on average": -1.21}, "ωB97M-V_levels_eV": {"highest filled": -8.349, "lowest empty": 1.382}, "ωB97M-V_dipole_D": 6.37, "ωB97M-V_SMD_solvation_energy_kJ_per_mol": -1021.2, "CCSD_T1_diagnostic": 0.0233, "B3LYP-D4_zero_point_energy_kJ_per_mol": 18.8, "B3LYP-D4_symmetric_stretch_of_the_bonds_to_the_centre_cm⁻¹": 755, "symmetry_number": 3, "searched": {"relaxations by the learned potential": 264, "constitutions ranked by DFT": 5, "forms that DFT began to relax": 6}, "B3LYP-D4_harmonic_wavenumbers_cm⁻¹": "315 318 378 684 685 755", "B3LYP-D4_atoms_Å": "Se 0.000 0.000 0.000; O -1.142 -1.238 0.325; O 0.390 0.589 1.563; O -0.964 1.256 -0.659", "its_clusters_with_outer_waters": [{"hydrogen_bonds_given_to_the_outer_waters": 0, "hydrogen_bonds_taken_from_them": 8, "ωB97M-V_charge_on_them_e": -0.73, "B3LYP-D4_bonds_to_the_centre_Å": {"O": [1.712, 1.718, 1.722]}, "ωB97M-V_chemical_potential_less_that_with_no_outer_waters_kJ_per_mol": -46.1}, {"hydrogen_bonds_given_to_the_outer_waters": 0, "hydrogen_bonds_taken_from_them": 8, "ωB97M-V_charge_on_them_e": -0.74, "B3LYP-D4_bonds_to_the_centre_Å": {"O": [1.71, 1.722, 1.724]}, "ωB97M-V_chemical_potential_less_that_with_no_outer_waters_kJ_per_mol": -45.7}, {"hydrogen_bonds_given_to_the_outer_waters": 0, "hydrogen_bonds_taken_from_them": 8, "ωB97M-V_charge_on_them_e": -0.74, "B3LYP-D4_bonds_to_the_centre_Å": {"O": [1.71, 1.722, 1.726]}, "ωB97M-V_chemical_potential_less_that_with_no_outer_waters_kJ_per_mol": -47.6}], "the_first_cluster's_B3LYP-D4_atoms_Å": "Se 0.000 0.000 0.000; O -0.141 -1.704 -0.162; O 1.163 0.130 1.263; O -1.451 0.417 0.808; O -0.809 -2.967 2.191; H -0.148 -2.548 2.781; H -0.630 -2.524 1.324; O 3.791 -1.958 2.259; H 3.939 -1.060 1.882; H 2.991 -1.841 2.819; O 1.009 2.140 3.010; H 0.158 2.579 2.782; H 1.056 1.398 2.341; O 2.272 -3.028 0.121; H 1.426 -2.514 0.093; H 2.801 -2.646 0.857; O 0.273 -2.391 -2.797; H 0.071 -2.142 -1.860; H 1.248 -2.487 -2.799; O 3.802 0.563 1.044; H 3.891 1.338 1.640; H 2.819 0.420 1.002; O -1.513 2.805 2.059; H -1.486 1.941 1.559; H -1.546 3.489 1.374; O 3.654 2.845 2.748; H 4.054 2.718 3.621; H 2.686 2.706 2.890; O 0.931 0.597 5.265; H 0.953 1.233 4.505; H 1.721 0.801 5.787; O -3.473 1.221 -0.792; H -2.714 0.923 -0.220; H -3.678 2.113 -0.477; O 1.287 -1.481 3.397; H 1.184 -0.858 4.150; H 1.176 -0.901 2.592; O 3.111 -2.614 -2.420; H 3.493 -3.443 -2.746; H 2.901 -2.786 -1.464"}], "notes_on_the_results": {"doubts": ["[SeO₂(OH)₂]: In a cluster with outer waters: It has an imaginary wavenumber of 200i cm⁻¹, which was counted as real, so it may not be a minimum.", "[SeO₂(OH)₂]: Other clusters with outer waters were dropped as DFT relaxed them (in 13 attempts, a hydroxide or hydronium ion split off), so any that lasted may be untypical."]}, "run_times": ["a search by a learned potential (OrbMol-v2, with a cheap continuum), with single points by B3LYP-D4 in C-PCM water in PySCF, 3 runs (3 to 10 atoms): 18 to 63 s each on 8 vCPUs (AMD EPYC).", "relaxation of the likeliest forms by B3LYP-D4 in C-PCM water, in PySCF, 4 runs (3 to 7 atoms): 17 to 80 s each on 4 vCPUs (AMD EPYC, Intel Xeon).", "a search by a learned potential (OrbMol-v2, with a cheap continuum), with single points and forces by B3LYP-D4 in C-PCM water in PySCF, 2 runs (7 to 10 atoms): 63 to 86 s each on 8 vCPUs (AMD EPYC).", "vibrations by B3LYP-D4 in C-PCM water, in PySCF, 4 runs (2 to 7 atoms): 5 to 70 s each on 4 vCPUs (AMD EPYC).", "def2-TZVPD single points in PySCF, in four functionals in SMD water, and in ωB97M-V also in C-PCM and a vacuum, 7 runs (2 to 7 atoms): 5 to 102 s each on 4 vCPUs (AMD EPYC).", "a search of outer waters by a learned potential (OrbMol-v2, with a cheap continuum), 6 runs (40 to 43 atoms): 417 to 729 s each on 32 vCPUs (AMD EPYC, Intel Xeon).", "relaxation with outer waters by B3LYP-D4 in C-PCM water, in PySCF, 6 runs (40 to 43 atoms): 500 to 1,529 s each on 16 vCPUs (AMD EPYC, Intel Xeon).", "vibrations with outer waters by B3LYP-D4 in C-PCM water, in PySCF, 4 runs (40 to 43 atoms): 1,360 to 1,926 s each on 32 vCPUs (AMD EPYC, Intel Xeon).", "def2-TZVPD single points in PySCF, in three functionals in SMD water, 4 runs (40 to 43 atoms): 471 to 560 s each on 16 vCPUs (AMD EPYC).", "a search for forms with more bound waters by a learned potential (OrbMol-v2, with a cheap continuum), with single points by B3LYP-D4 in C-PCM water in PySCF (7 atoms): 24 s on 8 vCPUs (AMD EPYC).", "relaxation by B3LYP-D4 in C-PCM water, in PySCF (2 atoms): 17 s on 4 vCPUs (AMD EPYC)."]}